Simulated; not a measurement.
{"formula": "La5Ru", "space_group": "C2/m", "property": "magnetic ground state among collinear orders", "method": {"name": "r²SCAN", "program": "dft", "known_error": "On metals with no moment on V to Ni or in an f shell in our tests, it told rightly whether a magnet has a net moment or is an antiferromagnet in 4 of 7, gave moments to 7 of 18 that have no magnetic order, and made weak magnets' moments several times too large. Its competing phases and elements may have used any of our builds. Put on one zero, their energies agreed within 0.13 meV per atom in nine of ten, but about one magnetic run in fifty ended in another state."}, "notes": ["The moments are spins alone, and a site's is that within a sphere whose radius is about 0.4 of its atom's shortest bond.", "A label such as La2 counts that element's sites, in the structure's order."], "caution": "Some of these results are doubtful; see the notes after them.", "values": {"magnetic_order": "antiferromagnetic", "kind_of_order_is_decided_in_this_method": true, "net_moment_μB_per_formula_unit": 0.0, "site_moments_μB": {"La2": [0.13, -0.13]}, "list_of_orders": [{"order": "the ground state's order", "energy_meV_per_magnetic_atom": -12.6}, {"order": "no moments", "energy_meV_per_magnetic_atom": 0}]}, "structure": {"cell": {"a": 12.439, "b": 3.901, "c": 8.547, "beta": 106.38}, "sites": [["La", "2a", 0, 0, 0], ["La", "4i", 0.3191, 0, 0.1799], ["La", "4i", 0.3856, 0, 0.611], ["Ru", "2c", 0, 0, 0.5]], "relaxed_in": "r²SCAN", "starting_structure": "a calculated one from the Alexandria database"}, "ground_state": {"method": "r²SCAN", "program": "dft", "energy_above_hull_meV_per_atom": 95}, "notes_on_the_results": {"notes": ["By their coarse meshes of k-points, the list's energies can be several meV off.", "Spins are opposed in all of the La2–La2 pairs at 3.64 Å and in none at 3.90 Å. The spins form alternating (001) layers, 3.0 to 5.2 Å apart. Only some starts reach its moments, and DFT often gives such a metal moments that the real one lacks, so this one's may not be real.", "This is the lowest state found from eight collinear starts. The list's distances and energies, per magnetic atom, are from rougher runs with fewer k-points, on the structure relaxed from parallel spins. With the two compared states relaxed and with the full k-points, this state lies 17.0 meV per magnetic atom below the state without moments. The atoms that count as magnetic here are 2/5 of the La."]}}